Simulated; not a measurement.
{"formula": "Li2MoO3(TeO3)", "space_group": "P2_1/c", "property": "the gap in a hybrid made for molecules, with unscreened exchange at long range", "method": {"name": "a long-range corrected hybrid, starting from the crystal as relaxed in r²SCAN", "program": "dft", "settings": {"hybrid": "CAM-B3LYP"}, "run_in": "CAM-B3LYP", "as_run": ["The DFT code calculated the crystal as relaxed in r²SCAN, with no atom moved, in CAM-B3LYP, which has 19% exact exchange at short range and 65% at long range, with parameters fitted to molecules."], "in_general": "CAM-B3LYP (Yanai et al., 2004) and LC-ωPBE (Vydrov and Scuseria, 2006) lack a crystal's screening. Spin–orbit coupling and zero-point motion are left out. Allowing for those, in our tests CAM-B3LYP's gaps were 1 to 3 eV too wide in semiconductors and main-group oxides, and LC-ωPBE's 4 to 5, reaching 5 and 7 with partly filled d shells. CAM-B3LYP was within about 1 eV in alkali halides and alkaline-earth fluorides. The DFT code gives the levels and the moments. Our own scripts find the band edges, taking levels between the k-mesh's points from a like hybrid of shorter range."}, "notes": ["The DFT code calculated the crystal as relaxed in r²SCAN, with no atom moved, in CAM-B3LYP, which has 19% exact exchange at short range and 65% at long range, with parameters fitted to molecules."], "values": {"band_gap_by_CAM-B3LYP_in_eV": 7.3}, "structure": {"cell": {"a": 5.378, "b": 13.071, "c": 8.437, "beta": 124.49}, "sites": [["Li", "4e", 0.0335, 0.0685, 0.2348], ["Li", "4e", 0.2606, 0.1458, 0.0169], ["Mo", "4e", 0.4736, 0.0892, 0.7545], ["Te", "4e", 0.1845, 0.7081, 0.9351], ["O", "4e", 0.1661, 0.055, 0.7675], ["O", "4e", 0.1943, 0.691, 0.71], ["O", "4e", 0.2179, 0.2495, 0.6908], ["O", "4e", 0.3025, 0.0209, 0.1627], ["O", "4e", 0.3107, 0.091, 0.5078], ["O", "4e", 0.3329, 0.6553, 0.4652]], "relaxed_in": "r²SCAN", "starting_structure": "a measured one from the Crystallography Open Database"}, "notes_on_the_results": {"notes": ["Band gap (CAM-B3LYP): 7.30 eV, indirect, from Γ to a point near k = (0.07, 0.06, 0.43). The least direct gap is 7.41 eV, at Γ. r²SCAN's own gap is 3.36 eV, and its least direct gap is 3.46 eV. Here k is in the reciprocal axes of the conventional cell."]}, "run_times": {"this_calculation": ["CAM-B3LYP single point (40 atoms, 12 k-points): 4.0 min on 16 vCPUs (Intel Xeon).", "The DFT code, double-range-separated hybrid single point with band energies (40 atoms, 12 k-points, bands at 7 k-points): 7.0 min on 16 vCPUs (Intel Xeon).", "Together these used 2.9 vCPU-hours."]}}